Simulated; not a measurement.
{"formula": "Cs2GeCl6", "space_group": "Fm-3m", "property": "point defect", "of": {"defect": "Ga on Ge's site"}, "method": {"name": "DD-RSH-CAM supercell at one k-point, with the atoms held where r²SCAN+rVV10 left them after a search in PBEsol, and corrected for its size", "program": "VASP 6.6.1, with our DFT code for the band gap and the permittivities, and pydefect 0.10.1 for the correction", "known_error": "Four deep acceptors' levels were 0.4 to 1.2 eV deeper than measured."}, "notes": ["Charges from +1 to −1 were calculated, in a supercell of 54 atoms whose images lie 12.4 Å apart. There, at one mean-value k-point, away from Γ, VASP relaxed twelve defect structures with PBEsol, and then, with r²SCAN+rVV10, the best at each charge that the defect held. A relaxation stops, often at its first step in the second functional, once it is predicted to gain under 4 meV more in the first or 8 meV in the second, and that gain is counted. One that runs out of steps may have up to 50 meV left. The size correction (after Kumagai and Oba) uses a static permittivity of 5.0.", "This Ga has no valence electron left to give once the defect's charge is −1, so at +1 the further holes are on the host's atoms. Only the nearest neighbours are listed, so longer bonds may be left out.", "The remaining notes are on the crystal's structure and ground state.", "The gap of a halide in r²SCAN+rVV10 is typically 25 to 35% too narrow, by our tests."], "caution": "Some of these results are doubtful; see the notes after them.", "structure": {"cell": {"a": 10.147}, "sites": [["Cs", "8c", 0.25, 0.25, 0.25], ["Ge", "4a", 0, 0, 0], ["Cl", "24e", 0.2281, 0, 0]], "relaxed_in": "r²SCAN+rVV10", "starting_structure": "a measured one from the Crystallography Open Database"}, "values": {"host_band_gap_eV": 5.5, "stable_charges": [1, -1], "transition_levels": [{"charges": "+1/-1", "above_valence_band_eV": 2.56, "below_conduction_band_eV": 2.94}]}, "ground_state": {"method": "r²SCAN+rVV10", "program": "our DFT code", "energy_above_hull_meV_per_atom": 0, "magnetic_order": "none"}, "notes_on_the_results": {"notes": ["VASP then ran DD-RSH-CAM on three of the defect's structures and on the perfect cell, with the atoms held. Those are the states that were stable in r²SCAN or might become so, and the hybrid hasn't tested any other charge. The valence-band top is the perfect cell's highest level, moved by r²SCAN's step from its k-point to the true top, and the gap of 5.5 eV is DD-RSH-CAM's by our DFT code. DD-RSH-CAM's share of exact exchange falls from 100% at short range to 35% at long range, which is the inverse of the crystal's electronic permittivity, and is half way between at 0.4 Å.", "As the Fermi level rises through the gap, the defect's charge goes from +1 to −1. (+1/−1) lies 2.56 eV above the valence-band top and 2.94 eV below the conduction-band bottom. It takes more than one electron at once (negative U), and there the charge 0 lies 0.18 eV higher.", "Counting from the valence-band top, the study from r²SCAN+rVV10's energies, in HSE06's gap of 3.5 eV, has (+1/0) at 1.03 eV; (0/−1) at 1.23 eV. That puts (+1/0) 2.44 eV and (0/−1) 2.23 eV below HSE06's conduction-band bottom.", "At a charge of −1, it has 6 Cl at 2.39 Å, where Ge had 6 Cl at 2.32 Å. At a charge of +1, it has 4 Cl at 2.18 to 2.20 Å, where Ge had 6 Cl at 2.32 Å (of which 2 Cl are now 3.47 Å away), and lies 0.9 Å off the site, and 2 Cl atoms have moved 1.0 Å off their sites, and two Cl have formed a bond of 1.99 Å.", "At a charge of +1, DD-RSH-CAM leaves a force of 0.7 eV/Å, net of any in the perfect cell, on an atom, so that state might gain up to some tenths of an eV by relaxing."]}, "run_times": {"this_property": ["Our DFT code, r²SCAN DFPT permittivity and Born charges with their ground state (9 atoms, 4×4×4 k-mesh, further k-points of its own for the field's response): 16 s on 4 vCPUs (AMD EPYC).", "Our DFT code, RPA@r²SCAN dielectric matrix at one q-point with its ground state (9 atoms, 4 k-points, 1,090 empty bands, 150 eV screening cutoff): 34 s on 16 vCPUs (Intel Xeon).", "Our DFT code, DD-RSH-CAM single point (9 atoms, 4×4×4 k-mesh): 36 s on 16 vCPUs (Intel Xeon).", "Our DFT code, r²SCAN single point, 2 runs (9 atoms): 6 s (4×4×4 k-mesh) and 7 s (6×6×6 k-mesh) on 4 vCPUs (AMD EPYC).", "Our DFT code, r²SCAN single point with band energies, 2 runs (9 atoms, 4×4×4 k-mesh): 6 s (bands at 20 k-points) and 6 s (bands at 2 k-points) on 4 vCPUs (AMD EPYC).", "Our DFT code, HSE06 single point (9 atoms, 4×4×4 k-mesh): 11 s on 16 vCPUs (AMD EPYC).", "Our DFT code, r²SCAN single point with band energies (9 atoms, 4×4×4 k-mesh, bands at 4 k-points): 7 s on 4 vCPUs (Intel Xeon).", "Our DFT code, r²SCAN DFPT Γ-point phonons, permittivity and Born charges with their ground state (9 atoms, 4×4×4 k-mesh, further k-points of its own for the field's response): 11 s on 16 vCPUs (AMD EPYC).", "pydefect, finite-size charge corrections, 13 runs: 1 to 2 s each on 4 vCPUs (AMD EPYC), summing to 25 s.", "Its runs, timed or not, include those on the perfect crystal, and the semilocal search for the defect's structures."]}}